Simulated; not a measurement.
{"formula": "MgGaF5", "space_group": "C222_1", "property": "electronic permittivity and Born charges", "method": {"name": "HSE06 perturbation theory, with the ions held, on the structure from r²SCAN", "program": "dft", "known_error": "In our tests of HSE06 on 19 crystals without moments, the electronic permittivity was typically 2% from the measured one, and at worst 35% too low."}, "notes": ["The indices and the reflectance, at normal incidence, hold well below the gap and above the vibrations, and the polarisability is by Clausius and Mossotti's relation. A single permittivity is a mean over directions, and the single index and the reflectance follow from the mean electronic permittivity. The principal indices are listed lowest first, and the birefringence is their spread.", "Tensors have x along a and y in the plane of a and b, and a Born tensor is that of the atom at its site's listed position, with a row for each direction of the field. An element's sites are numbered in the structure's order.", "The structure's stability wasn't tested in HSE06.", "The remaining notes are on the crystal's structure and ground state.", "The gap of a halide in r²SCAN is typically 25 to 35% too narrow, by our tests."], "structure": {"cell": {"a": 4.744, "b": 14.141, "c": 4.575}, "sites": [["Mg", "4b", 0, 0.1887, 0.25], ["Ga", "4b", 0, 0.4083, 0.25], ["F", "4a", 0.6626, 0, 0], ["F", "8c", 0.1716, 0.3026, 0.0338], ["F", "8c", 0.1953, 0.1018, 0.9973]], "relaxed_in": "r²SCAN", "starting_structure": "a calculated one, made by putting other elements into a structure from the Materials Project or the Crystallography Open Database and relaxing it with the learned potential PET-OMat"}, "values": {"electronic_permittivity": 2.08, "refractive_index": 1.44, "principal_refractive_indices": [1.432, 1.443, 1.451], "birefringence": 0.019, "reflectance_below_the_gap": 0.033, "electronic_polarisability_Å3_per_formula_unit": 4.85, "electronic_permittivity_tensor": [[2.05, 0, 0], [0, 2.11, 0], [0, 0, 2.08]], "born_charges_e": [{"site": "Mg", "mean": 2.12, "tensor": [[2.15, 0, -0.02], [0, 2.1, 0], [0.04, 0, 2.11]]}, {"site": "Ga", "mean": 3.06, "tensor": [[2.83, 0, 0.1], [0, 3.23, 0], [-0.03, 0, 3.11]]}, {"site": "F1", "mean": -1.05, "tensor": [[-0.74, 0, 0], [0, -1.29, 0.48], [0, 0.5, -1.14]]}, {"site": "F2", "mean": -1.06, "tensor": [[-1.0, 0.12, 0.25], [0.11, -1.17, -0.11], [0.25, -0.12, -1.01]]}, {"site": "F3", "mean": -1.0, "tensor": [[-1.12, 0.18, 0.32], [0.14, -0.86, -0.11], [0.3, -0.13, -1.03]]}]}, "ground_state": {"method": "r²SCAN", "program": "dft", "energy_above_hull_meV_per_atom": 17, "magnetic_order": "none"}, "run_times": {"this_property": ["HSE06 single point (14 atoms, 18 k-points): 11 s on 16 vCPUs (AMD EPYC).", "HSE06 DFPT permittivity and Born charges with their ground state (14 atoms, 18 k-points, further k-points of its own for the field's response): 32 s on 16 vCPUs (AMD EPYC).", "Together these used 11 vCPU-minutes."]}}